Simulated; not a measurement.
{"subject": "A step of wet etching: the Sc–N bond of Sc(OH)F(H₂O)–NHSc(OH)₂(H₂O), attacked in water by OH⁻, with 3 further water molecules", "context": "The cluster is a free molecule that stands for one site of ScN, with no lattice to hold it. A metal starts with at most four neighbours here, fewer than it has in many solids, and so may react far more easily than its film. Its levels include its uptake of water, which is taken to be fast, so they aren't like for like with a nonmetal's. It can take up only the case's own few waters, which it shares with any second metal, so it may still have too few. The etchant is met in TMAH, KOH and ammonia baths. Clusters and etchants are crossed systematically, so this needn't be a workable etch, and one step's rate isn't a film's etch rate.", "cluster_smiles": "[OH][Sc]([OH])(<-[OH2])[NH:2][Sc:1]([OH])(<-[OH2])[F]", "etchant_smiles": "[OH-:3]", "numbered_atoms": "1 is the centre, 2 leaves it, and 3 or an atom like it attacks. Protons on N, O, S and halogens are free to move, so the names are of the starting forms.", "total_charge": -1, "method": {"search": "A learned potential (OrbMol-v2), with a correction for the solvent that we fitted to DFT, searched at random for the complexes, intermediates and saddles, with protons passing directly or by way of the other molecules. It kept only paths on which the named etchant breaks the named bond, though a water may bind the centre too, and which leave the cluster's other bonds whole. So an attack by another of the molecules, on another bond or on a capping group may be faster. It also left out structures with a further bridge to a metal, which can be much lower. Most of that search ran on a quicker network that we taught to copy the potential, which then refined the lowest. A second search tried more of the waters on each metal, and other ways of sharing them and their protons, at the minima and saddles of the likelier paths, and a third did so again at those that then seemed to decide the barrier. DFT converged those that seemed clearly lower, and ωB97M-V chose among them. B3LYP-D4 binds each of a metal's ligands about 10 kJ/mol more weakly than ωB97M-V. That, and its liking for H₃O⁺, were then allowed for in choosing those forms, the paths and the side wells. All structures are closed shells, so no path by way of radicals, or of the solid's own electrons and holes, was searched.", "structures_and_vibrations": "B3LYP-D4 in PySCF, in a C-PCM continuum of water with SMD's radii (but at least 2 Å for metals), then converged the lowest candidates, followed each saddle downhill to both its ends by relaxations in short steps, and gave the vibrations, by differences of its forces. Its basis is def2-SVP on H to F, and def2-TZVP on heavier atoms without the main groups' f functions, with diffuse functions on N, chalcogens and halogens. Every structure, vibration and energy here is from DFT or beyond. ", "energies": "Final energies are single points by PySCF, in the def2-TZVPD basis with density fitting, in SMD's continuum of water at 25 °C, with SMD18's radii for Br and I and at least 2 Å for each metal. Elements past Kr have def2's scalar-relativistic core potentials, and there is no other relativity, no spin–orbit coupling and no counterpoise correction. The second continuum is C-PCM, with 1.2 times the van der Waals radii (1.32 Å for H, and at least 2.4 Å for metals) and no surface tensions. The values in a vacuum are on the same structures. There most ions with two or more negative charges don't bind their last electrons, which only the basis holds in. CCSD(T) is a composite estimate of its basis limit in a vacuum, with ωB97M-V's solvation energy added: Hartree–Fock in quadruple zeta, MP2's correlation extrapolated from triple and quadruple zeta (both by PySCF), and Psi4's DLPNO-CCSD(T) less its local MP2 in triple zeta, with its normal cut-offs, but for a tight one on pairs and looser ones on triples. The bases are jun-cc-pV(n+d)Z for H, B to F and Al to Cl, cc-pwCVnZ for the d block, and aug-cc-pwCVnZ less its highest diffuse shell for the heavier p block, with core potentials from Cu on. The d block's outer cores and the heavier p block's d shells are correlated, and other cores are frozen. On 14 small reactions of ours, the local approximation was 0.014 eV (0.6% of their mean size) from canonical CCSD(T) on average, and at most 0.04 eV (3%), and bound every complex a little too weakly.", "charges_and_bond_orders": "Charges, Wiberg's bond orders (both in intrinsic atomic orbitals) and frontier levels are ωB97M-V's in SMD. Atoms are numbered by their lines in that point's own structure, and angles are in degrees.", "free_energies": "A free energy adds to each method's energy the zero-point and thermal terms of a rigid rotor and harmonic oscillator, with Grimme's free-rotor entropy for soft modes, at 1 mol/L. Each state is the lowest arrangement that was found for it, with no symmetry number or entropy of conformers, so values are for one bond. Changes of conformer and of hydrogen bonds, the moves of protons away from an intermediate's centre or within the reactants' and products' complexes, and a metal's uptake of water are all taken to be fast.", "barriers_and_rates": "The barrier is the largest rise in free energy along the path, from the separate reactants, their complex, or any intermediate that is reached before that rise's top. B3LYP-D4, with estimated thermal terms, judges which minima off the path are so reached. But where such a minimum seemed deep enough to raise the barrier, and its way in lay within about 30 kJ/mol of that top, ωB97M-V at 25 °C settles it for all methods. Every method's barrier is along the path that is lowest by ωB97M-V, which needn't be its own lowest. Rates are Eyring's, with no tunnelling or recrossing. The continuum is that of pure water at 25 °C at every temperature, which is a rough stand-in for a hot or concentrated bath, and its own entropy is counted in the energy. Bringing molecules together costs a gas's entropy here, so a barrier from the separate reactants probably grows too fast with temperature, by roughly 15 kJ/mol in 100 K, and these rates give no reliable activation energy."}, "known_errors": "These calculations missed their check against measurements, in every method. On 31 measured rates of molecules in water, ωB97M-V's barriers are 13 kJ/mol (17%) off on average, which is over a hundredfold in rate. It orders 49 of 53 clearly different pairs of molecules' rates rightly, but its differences are about as far off as the measured ones are large. Against 19 etch rates of Si, Ge and their compounds, each taken as one site's barrier, it's 27 kJ/mol (30%) off, and orders only 16 of 21 clear pairs rightly, so it doesn't predict selectivities. Its 22 activation energies are 30 kJ/mol (51%) too low on average. No molecule tested an oxidation, fluoride's attack on Si, or any bond of Si or Ge but Si–O, and nothing tested HfO₂, ZrO₂, a low-k film or any III–V compound but AlN. For metals, ωB97M-V's barriers are 15 kJ/mol (29%) too low on average for eight exchanges on dissolved Al and Ga. Against nine etch rates of metals' oxides they are 44 (54%) too low, and order only 8 of 14 clear pairs rightly. Water's own path also runs in such a bath, so a barrier above water's doesn't mean that this etchant slows the step. In our own tests, three new searches in place of the one, with an earlier and less thorough way of following them up, moved 102 barriers by 4 kJ/mol (6%) on average, 13 of them by over 10, and by at most 26. Converging and vibrating the structures again in a triple-zeta basis on every atom moved 21 smaller cases' barriers by 1.2 kJ/mol (1.4%) on average, and by at most 4. The forces leave out the grid's response. Adding it, on a finer grid, moved 34 structures' free energies by 0.3 kJ/mol on average (0.4% of a typical barrier), and by at most 3.", "separate_reactants": {"about": "The zero of every level is the cluster alone at 1 mol/L, and the etchant together with its waters at 1 mol/L, each in the continuum. The cluster's form has NH₂(Sc)(Sc) and OH(Sc) in place of the named form's NH(Sc)(Sc) and OH₂(Sc), since none was found that is clearly lower by ωB97M-V. Its metal has taken up no more water there, so the other levels include any that it then binds.", "cluster": {"centre": "Sc6", "centre's_charge": 1.5, "centre's_neighbours": [{"atoms": "Sc6–N5", "group": "NH₂(Sc), which leaves", "length_ang": 2.169, "bond_order": 0.47, "charge": -1.04, "hydrogen_bonds_accepted": 0}, {"atoms": "Sc6–O7", "group": "OH", "length_ang": 1.941, "bond_order": 0.81, "charge": -0.92, "hydrogen_bonds_accepted": 0, "angle_from_the_leaving_atom": 107}, {"atoms": "Sc6–O8", "group": "OH", "length_ang": 2.007, "bond_order": 0.61, "charge": -0.88, "hydrogen_bonds_accepted": 1, "angle_from_the_leaving_atom": 104}, {"atoms": "Sc6–F9", "group": "F", "length_ang": 1.923, "bond_order": 0.66, "charge": -0.62, "hydrogen_bonds_accepted": 0, "angle_from_the_leaving_atom": 109}], "highest_filled_eV": -10.675, "lowest_empty_eV": 0.479}, "etchant_with_its_waters": {"molecules": "OH⁻ + 3 H₂O", "highest_filled_eV": -9.85}}, "mechanism": "hydrolysis, in which the metal's uptake of water isn't counted as a step of its own", "lowest_path_found": [{"point": "the reactants' complex", "molecules": "Sc₂H₁₃NO₈F⁻ + H₂O", "free_energy_at_25_C_kJ_per_mol": {"ωB97M-V": -97.6, "PBE0-D3(BJ)": -74.8, "r²SCAN-D4": -92.8, "LC-ωPBE-D3(BJ)": -82.4, "ωB97M-V in C-PCM": -125.9}, "energy_without_thermal_terms_by_ωB97M-V_kJ_per_mol": -187.6, "centre": "Sc6", "centre's_charge": 1.33, "centre's_neighbours": [{"atoms": "Sc6–N5", "group": "NH₂(Sc), which leaves", "length_ang": 2.277, "bond_order": 0.36, "charge": -1.04, "hydrogen_bonds_accepted": 0}, {"atoms": "Sc6–O7", "group": "OH", "length_ang": 2.018, "bond_order": 0.69, "charge": -0.96, "hydrogen_bonds_accepted": 0, "angle_from_the_leaving_atom": 92}, {"atoms": "Sc6–O8", "group": "OH₂", "length_ang": 2.259, "bond_order": 0.3, "charge": -0.74, "hydrogen_bonds_accepted": 0, "angle_from_the_leaving_atom": 80}, {"atoms": "Sc6–F9", "group": "F", "length_ang": 1.991, "bond_order": 0.57, "charge": -0.66, "hydrogen_bonds_accepted": 0, "angle_from_the_leaving_atom": 165}, {"atoms": "Sc6–O12", "group": "OH₂", "length_ang": 2.3, "bond_order": 0.26, "charge": -0.75, "hydrogen_bonds_accepted": 0, "angle_from_the_leaving_atom": 90}, {"atoms": "Sc6–O13", "group": "OH", "length_ang": 2.055, "bond_order": 0.57, "charge": -0.91, "hydrogen_bonds_accepted": 1, "angle_from_the_leaving_atom": 94}]}, {"point": "saddle 1", "what": "Between the two ends of its descents, Sc6–N5 breaks and H25 moves from O12 to N5.", "unstable_mode_per_cm": "132i", "that_mode_mostly_changes": ["N5–Sc6", "N5–H25"], "free_energy_at_25_C_kJ_per_mol": {"ωB97M-V": -54.2, "PBE0-D3(BJ)": -26.2, "r²SCAN-D4": -50.3, "LC-ωPBE-D3(BJ)": -36.3, "ωB97M-V in C-PCM": -80.4}, "energy_without_thermal_terms_by_ωB97M-V_kJ_per_mol": -136.5, "centre": "Sc6", "centre's_charge": 1.34, "centre's_neighbours": [{"atoms": "Sc6–N5", "group": "NH₂(Sc), which leaves", "length_ang": 2.759, "bond_order": 0.15, "charge": -1.01, "hydrogen_bonds_accepted": 1}, {"atoms": "Sc6–O7", "group": "OH", "length_ang": 2.046, "bond_order": 0.56, "charge": -0.91, "hydrogen_bonds_accepted": 1, "angle_from_the_leaving_atom": 82}, {"atoms": "Sc6–O8", "group": "OH", "length_ang": 1.997, "bond_order": 0.74, "charge": -0.94, "hydrogen_bonds_accepted": 0, "angle_from_the_leaving_atom": 169}, {"atoms": "Sc6–F9", "group": "F", "length_ang": 1.984, "bond_order": 0.56, "charge": -0.66, "hydrogen_bonds_accepted": 0, "angle_from_the_leaving_atom": 82}, {"atoms": "Sc6–O12", "group": "OH₂", "length_ang": 2.282, "bond_order": 0.26, "charge": -0.77, "hydrogen_bonds_accepted": 0, "angle_from_the_leaving_atom": 63}, {"atoms": "Sc6–O13", "group": "OH", "length_ang": 2.093, "bond_order": 0.48, "charge": -0.92, "hydrogen_bonds_accepted": 1, "angle_from_the_leaving_atom": 90}], "other_changing_bonds": [{"atoms": "N5–H25", "length_ang": 1.696, "bond_order": 0.15}, {"atoms": "O12–H25", "length_ang": 1.02, "bond_order": 0.67}]}, {"point": "the products' complex", "molecules": "ScH₁₀NO₅ + ScH₅O₄F⁻", "free_energy_at_25_C_kJ_per_mol": {"ωB97M-V": -154.1, "PBE0-D3(BJ)": -128.7, "r²SCAN-D4": -151.3, "LC-ωPBE-D3(BJ)": -139.6, "ωB97M-V in C-PCM": -181.7}, "energy_without_thermal_terms_by_ωB97M-V_kJ_per_mol": -236.2, "centre": "Sc6", "centre's_charge": 1.4, "centre's_neighbours": [{"atoms": "Sc6–N5", "group": "NH₃(Sc), which leaves", "length_ang": 6.309, "bond_order": 0, "charge": -0.81, "hydrogen_bonds_accepted": 0}, {"atoms": "Sc6–O7", "group": "OH", "length_ang": 2.006, "bond_order": 0.69, "charge": -0.96, "hydrogen_bonds_accepted": 0}, {"atoms": "Sc6–O8", "group": "OH₂", "length_ang": 2.229, "bond_order": 0.31, "charge": -0.77, "hydrogen_bonds_accepted": 0}, {"atoms": "Sc6–F9", "group": "F", "length_ang": 1.967, "bond_order": 0.6, "charge": -0.65, "hydrogen_bonds_accepted": 0}, {"atoms": "Sc6–O10", "group": "OH", "length_ang": 2.043, "bond_order": 0.55, "charge": -0.93, "hydrogen_bonds_accepted": 1}, {"atoms": "Sc6–O13", "group": "OH", "length_ang": 2.043, "bond_order": 0.56, "charge": -0.91, "hydrogen_bonds_accepted": 1}]}], "barrier": {"at_25_C_kJ_per_mol": {"ωB97M-V": 43.3, "PBE0-D3(BJ)": 48.6, "r²SCAN-D4": 42.6, "LC-ωPBE-D3(BJ)": 46.0, "ωB97M-V in C-PCM": 45.5}, "range_over_the_methods_kJ_per_mol": 6.0, "that_range_as_percent_of_ωB97M-V's_barrier": 14, "by_ωB97M-V_it_runs": "from the reactants' complex to saddle 1", "its_parts_by_ωB97M-V_kJ_per_mol": {"energy_in_a_vacuum": 75.3, "the_continuum": -24.2, "zero_point_energy": -6.9, "thermal_enthalpy": 0.8, "minus_T_times_entropy": -1.7}, "the_same_rise_by_the_structures'_B3LYP-D4_kJ_per_mol": 52.2}, "rates": [{"celsius": 25, "barrier_by_ωB97M-V_kJ_per_mol": 43.3, "log10_of_the_rate_per_second_with_1_mol_per_L_of_etchant": {"ωB97M-V": 5.2, "PBE0-D3(BJ)": 4.3, "r²SCAN-D4": 5.3, "LC-ωPBE-D3(BJ)": 4.7, "ωB97M-V in C-PCM": 4.8}}, {"celsius": 80, "barrier_by_ωB97M-V_kJ_per_mol": 43.1, "log10_of_the_rate_per_second_with_1_mol_per_L_of_etchant": {"ωB97M-V": 6.5, "PBE0-D3(BJ)": 5.7, "r²SCAN-D4": 6.6, "LC-ωPBE-D3(BJ)": 6.1, "ωB97M-V in C-PCM": 6.2}}], "net_reaction": {"about": "That bond's reaction with the neutral reagent, between separate molecules in the continuum with no explicit water, each at 1 mol/L but for water, which is pure. The form of [OH][Sc]([OH])(<-[OH2])[NH][Sc]([OH])(<-[OH2])[F] that is used has NH₂(Sc)(Sc) and OH(Sc) in place of the named form's NH(Sc)(Sc) and OH₂(Sc), since none was found that is clearly lower by ωB97M-V. The form of [NH2][Sc]([OH])([OH])<-[OH2] that is used has NH₃(Sc) and OH(Sc) in place of the named form's NH₂(Sc) and OH₂(Sc), since none was found that is clearly lower by ωB97M-V. Against eight measured equilibria, ωB97M-V's net reactions are 28 kJ/mol (109%) too favourable for the four in which HF replaces a borate's OH, and 6 (47%) off on average for the rest.", "smiles": "O + [OH][Sc]([OH])(<-[OH2])[NH][Sc]([OH])(<-[OH2])[F] >> [NH2][Sc]([OH])([OH])<-[OH2] + [OH][Sc]([OH])(<-[OH2])[F]", "free_energy_at_25_C_kJ_per_mol": {"ωB97M-V": -49.1, "PBE0-D3(BJ)": -41.5, "r²SCAN-D4": -46.7, "LC-ωPBE-D3(BJ)": -46.0, "CCSD(T)": -46.9, "ωB97M-V in C-PCM": -46.1}, "energy_without_thermal_terms_by_ωB97M-V_kJ_per_mol": -22.8}, "starts_in_the_search": 11552, "series": ["M(OH)F(H₂O)–NHM(OH)₂(H₂O), in which what changes is the element M", "Sc(OH)F(H₂O)–NHSc(OH)₂(H₂O) with each etchant"], "structures_ang": {"the separate cluster": ["O 1.327 1.526 -0.744", "Sc -0.676 1.460 -0.039", "O -0.676 1.663 1.877", "O -1.820 2.627 -1.067", "N -1.142 -0.612 -0.414", "Sc 0.516 -1.972 -0.096", "O 0.380 -2.625 1.726", "O 2.148 -0.828 -0.343", "F 0.435 -3.358 -1.425", "H 1.531 1.845 -1.637", "H -1.062 2.280 2.512", "H -2.360 3.394 -0.833", "H -1.482 -0.716 -1.378", "H -1.925 -0.901 0.185", "H 0.114 -3.496 2.053", "H 1.775 0.596 -0.621", "H 2.917 -0.884 0.242"], "the reactants' complex": ["O 2.215 -1.188 0.138", "Sc 1.734 0.792 0.226", "O 1.103 0.417 2.357", "O 3.001 2.148 0.955", "N -0.374 1.221 -0.042", "Sc -1.668 -0.361 -1.047", "O -2.978 1.036 -1.685", "O -0.114 -0.059 -2.658", "F -2.425 -1.717 -2.293", "O -1.105 -0.958 2.816", "O 2.055 1.056 -1.778", "O -0.218 -2.000 -0.343", "O -2.615 -0.893 0.698", "H 2.794 -1.485 -0.578", "H 1.785 0.095 2.966", "H -0.926 -1.894 2.990", "H 3.663 2.575 0.395", "H -0.467 2.050 -0.638", "H -2.959 1.920 -1.295", "H 0.108 -0.819 -3.216", "H 0.767 0.375 -2.388", "H -1.709 -0.945 1.999", "H -0.850 1.469 0.829", "H 2.144 1.949 -2.140", "H -0.533 -2.435 0.464", "H 0.748 -1.755 -0.158", "H 0.282 -0.132 2.537", "H -3.460 -0.463 0.890"], "saddle 1": ["O -1.417 1.074 -0.811", "Sc 0.629 1.651 -0.116", "O -0.271 3.046 1.010", "O 2.491 2.399 0.008", "N 0.709 0.079 1.368", "Sc -0.452 -2.353 0.777", "O 0.992 -2.382 -0.672", "O -1.399 -4.111 0.713", "F 0.683 -2.956 2.288", "O 0.459 2.813 -2.123", "O 1.266 0.024 -1.539", "O -1.531 -1.042 2.302", "O -1.773 -1.401 -0.539", "H -2.150 1.533 -0.376", "H 0.251 3.697 1.499", "H 0.955 3.645 -2.178", "H 3.236 1.993 -0.454", "H 0.898 0.497 2.286", "H 1.846 -2.787 -0.468", "H -2.091 -4.231 0.048", "H 0.942 0.060 -2.451", "H -1.601 0.051 -0.709", "H 1.519 -0.531 1.219", "H 1.179 -0.950 -1.233", "H -0.760 -0.422 2.052", "H -2.333 -0.632 1.943", "H -0.439 3.025 -2.424", "H -1.836 -1.792 -1.422"], "the products' complex": ["O 2.073 -1.302 2.339", "Sc 0.741 -1.503 0.821", "O 1.536 0.495 0.162", "O -0.350 -1.429 -0.960", "N 2.397 -2.497 -0.488", "Sc -1.408 2.525 -0.809", "O -2.951 3.182 -1.910", "O -1.974 0.452 -1.400", "F -0.851 4.341 -0.298", "O 0.392 1.998 -1.619", "O 0.009 -3.259 1.463", "O -0.896 -0.397 1.802", "O -1.739 1.904 1.109", "H 2.758 -0.621 2.364", "H 1.959 1.083 0.804", "H 1.007 2.710 -1.842", "H 0.041 -1.684 -1.807", "H 2.022 -3.180 -1.152", "H -3.483 2.549 -2.411", "H -1.313 -0.335 -1.219", "H -2.852 0.140 -1.138", "H 3.096 -2.989 0.073", "H 2.906 -1.805 -1.044", "H 0.308 -3.636 2.301", "H -1.237 0.538 1.528", "H -1.676 -0.914 2.050", "H 1.105 1.090 -0.544", "H -1.620 2.544 1.825"]}, "run_times": ["search by a learned potential (OrbMol-v2) plus a model of solvation (28 atoms): 549 s on 32 vCPUs (Intel Xeon).", "convergence of saddles, with the descents to their ends, by B3LYP-D4 in C-PCM water, in PySCF, 2 runs (28 atoms): 658 to 827 s each on 16 vCPUs (AMD EPYC, Intel Xeon).", "relaxation of the lowest candidates by B3LYP-D4 in C-PCM water, in PySCF, 3 runs (28 atoms): 458 to 800 s each on 16 vCPUs (AMD EPYC).", "search by a learned potential (OrbMol-v2) plus a model of solvation, 10 runs (11 to 28 atoms): 44 to 718 s each on 16 vCPUs (AMD EPYC, Intel Xeon).", "vibrations by B3LYP-D4 in C-PCM water, in PySCF, 3 runs (28 atoms): 759 to 1,077 s each on 32 vCPUs (AMD EPYC, Intel Xeon).", "def2-TZVPD single points in PySCF, in four functionals in SMD water, and in ωB97M-V also in C-PCM and a vacuum, 5 runs (28 atoms): 812 to 1,059 s each on 8 vCPUs (AMD EPYC, Intel Xeon).", "relaxation of the lowest candidates by B3LYP-D4 in C-PCM water, in PySCF (17 atoms): 390 s on 8 vCPUs (AMD EPYC).", "vibrations by B3LYP-D4 in C-PCM water, in PySCF (17 atoms): 359 s on 16 vCPUs (AMD EPYC).", "relaxation of the lowest candidates by B3LYP-D4 in C-PCM water, in PySCF, 4 runs (3 to 11 atoms): 17 to 139 s each on 4 vCPUs (AMD EPYC).", "vibrations by B3LYP-D4 in C-PCM water, in PySCF, 4 runs (3 to 11 atoms): 7 to 174 s each on 4 vCPUs (AMD EPYC).", "search by a learned potential (OrbMol-v2) plus a model of solvation, 2 runs (3 to 9 atoms): 10 to 259 s each on 4 vCPUs (AMD EPYC).", "def2-TZVPD single points in PySCF, in four functionals in SMD water, and in ωB97M-V also in C-PCM and a vacuum, 5 runs (3 to 17 atoms): 18 to 539 s each on 4 vCPUs (AMD EPYC)."]}